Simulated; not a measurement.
{"subject": "A step of wet etching: the Si–O bond of Si(OH)₃–OGa(OH)₂(H₂O), attacked in water by water, with 3 further water molecules", "context": "The cluster is a free molecule that stands for one site of a silicate of Ga, with no lattice to hold it. A metal starts with at most four neighbours here, fewer than it has in many solids, and so may react far more easily than its film. Its levels include its uptake of water, which is taken to be fast, so they aren't like for like with a nonmetal's. It can take up only the case's own few waters, which it shares with any second metal, so it may still have too few. The etchant is met in rinses and every aqueous bath. Clusters and etchants are crossed systematically, so this needn't be a workable etch, and one step's rate isn't a film's etch rate.", "cluster_smiles": "[OH][Ga]([OH])(<-[OH2])[O:2][Si:1](O)(O)O", "etchant_smiles": "[OH2:3]", "numbered_atoms": "1 is the centre, 2 leaves it, and 3 or an atom like it attacks. Protons on N, O, S and halogens are free to move, so the names are of the starting forms.", "total_charge": 0, "method": {"search": "A learned potential (OrbMol-v2), with a correction for the solvent that we fitted to DFT, searched at random for the complexes, intermediates and saddles, with protons passing directly or by way of the other molecules. It kept only paths on which the named etchant breaks the named bond, though a water may bind the centre too, and which leave the cluster's other bonds whole. So an attack by another of the molecules, on another bond or on a capping group may be faster. It also left out structures with a further bridge to a metal, which can be much lower. Most of that search ran on a quicker network that we taught to copy the potential, which then refined the lowest. A second search tried more of the waters on each metal, and other ways of sharing them and their protons, at the minima and saddles of the likelier paths, and a third did so again at those that then seemed to decide the barrier. DFT converged those that seemed clearly lower, and ωB97M-V chose among them. B3LYP-D4 binds each of a metal's ligands about 10 kJ/mol more weakly than ωB97M-V. That, and its liking for H₃O⁺, were then allowed for in choosing those forms, the paths and the side wells. All structures are closed shells, so no path by way of radicals, or of the solid's own electrons and holes, was searched.", "structures_and_vibrations": "B3LYP-D4 in PySCF, in a C-PCM continuum of water with SMD's radii (but at least 2 Å for metals), then converged the lowest candidates, followed each saddle downhill to both its ends by relaxations in short steps, and gave the vibrations, by differences of its forces. Its basis is def2-SVP on H to F, and def2-TZVP on heavier atoms without the main groups' f functions, with diffuse functions on N, chalcogens and halogens. Every structure, vibration and energy here is from DFT or beyond. ", "energies": "Final energies are single points by PySCF, in the def2-TZVPD basis with density fitting, in SMD's continuum of water at 25 °C, with SMD18's radii for Br and I and at least 2 Å for each metal. Elements past Kr have def2's scalar-relativistic core potentials, and there is no other relativity, no spin–orbit coupling and no counterpoise correction. The second continuum is C-PCM, with 1.2 times the van der Waals radii (1.32 Å for H, and at least 2.4 Å for metals) and no surface tensions. The values in a vacuum are on the same structures. There most ions with two or more negative charges don't bind their last electrons, which only the basis holds in. CCSD(T) is a composite estimate of its basis limit in a vacuum, with ωB97M-V's solvation energy added: Hartree–Fock in quadruple zeta, MP2's correlation extrapolated from triple and quadruple zeta (both by PySCF), and Psi4's DLPNO-CCSD(T) less its local MP2 in triple zeta, with its normal cut-offs, but for a tight one on pairs and looser ones on triples. The bases are jun-cc-pV(n+d)Z for H, B to F and Al to Cl, cc-pwCVnZ for the d block, and aug-cc-pwCVnZ less its highest diffuse shell for the heavier p block, with core potentials from Cu on. The d block's outer cores and the heavier p block's d shells are correlated, and other cores are frozen. On 14 small reactions of ours, the local approximation was 0.014 eV (0.6% of their mean size) from canonical CCSD(T) on average, and at most 0.04 eV (3%), and bound every complex a little too weakly.", "charges_and_bond_orders": "Charges, Wiberg's bond orders (both in intrinsic atomic orbitals) and frontier levels are ωB97M-V's in SMD. Atoms are numbered by their lines in that point's own structure, and angles are in degrees.", "free_energies": "A free energy adds to each method's energy the zero-point and thermal terms of a rigid rotor and harmonic oscillator, with Grimme's free-rotor entropy for soft modes, at 1 mol/L. Each state is the lowest arrangement that was found for it, with no symmetry number or entropy of conformers, so values are for one bond. Changes of conformer and of hydrogen bonds, the moves of protons away from an intermediate's centre or within the reactants' and products' complexes, and a metal's uptake of water are all taken to be fast.", "barriers_and_rates": "The barrier is the largest rise in free energy along the path, from the separate reactants, their complex, or any intermediate that is reached before that rise's top. B3LYP-D4, with estimated thermal terms, judges which minima off the path are so reached. But where such a minimum seemed deep enough to raise the barrier, and its way in lay within about 30 kJ/mol of that top, ωB97M-V at 25 °C settles it for all methods. Every method's barrier is along the path that is lowest by ωB97M-V, which needn't be its own lowest. Rates are Eyring's, with no tunnelling or recrossing. The continuum is that of pure water at 25 °C at every temperature, which is a rough stand-in for a hot or concentrated bath, and its own entropy is counted in the energy. Bringing molecules together costs a gas's entropy here, so a barrier from the separate reactants probably grows too fast with temperature, by roughly 15 kJ/mol in 100 K, and these rates give no reliable activation energy."}, "known_errors": "These calculations missed their check against measurements, in every method. On 31 measured rates of molecules in water, ωB97M-V's barriers are 13 kJ/mol (17%) off on average, which is over a hundredfold in rate. It orders 49 of 53 clearly different pairs of molecules' rates rightly, but its differences are about as far off as the measured ones are large. Against 19 etch rates of Si, Ge and their compounds, each taken as one site's barrier, it's 27 kJ/mol (30%) off, and orders only 16 of 21 clear pairs rightly, so it doesn't predict selectivities. Its 22 activation energies are 30 kJ/mol (51%) too low on average. No molecule tested an oxidation, fluoride's attack on Si, or any bond of Si or Ge but Si–O, and nothing tested HfO₂, ZrO₂, a low-k film or any III–V compound but AlN. For Si–O bonds, ωB97M-V's barriers are 13 kJ/mol (19%) too high on average for four methylsiloxanes with H₃O⁺ and OH⁻, but 30 (30%) too low against six etch rates of silica. In our own tests, three new searches in place of the one, with an earlier and less thorough way of following them up, moved 102 barriers by 4 kJ/mol (6%) on average, 13 of them by over 10, and by at most 26. Converging and vibrating the structures again in a triple-zeta basis on every atom moved 21 smaller cases' barriers by 1.2 kJ/mol (1.4%) on average, and by at most 4. The forces leave out the grid's response. Adding it, on a finer grid, moved 34 structures' free energies by 0.3 kJ/mol on average (0.4% of a typical barrier), and by at most 3.", "separate_reactants": {"about": "The zero of every level is the cluster alone at 1 mol/L, and the etchant together with its waters at 13.8 mol/L, which is pure water's 55.3 shared among such clusters, each in the continuum. Its metal has taken up no more water there, so the other levels include any that it then binds.", "cluster": {"centre": "Si2", "centre's_charge": 1.95, "centre's_neighbours": [{"atoms": "Si2–O5", "group": "O(Ga), which leaves", "length_ang": 1.601, "bond_order": 0.82, "charge": -1.03, "hydrogen_bonds_accepted": 0}, {"atoms": "Si2–O1", "group": "OH", "length_ang": 1.638, "bond_order": 0.75, "charge": -0.91, "hydrogen_bonds_accepted": 0, "angle_from_the_leaving_atom": 114}, {"atoms": "Si2–O3", "group": "OH", "length_ang": 1.638, "bond_order": 0.75, "charge": -0.91, "hydrogen_bonds_accepted": 0, "angle_from_the_leaving_atom": 115}, {"atoms": "Si2–O4", "group": "OH", "length_ang": 1.662, "bond_order": 0.68, "charge": -0.89, "hydrogen_bonds_accepted": 1, "angle_from_the_leaving_atom": 105}], "highest_filled_eV": -11.0, "lowest_empty_eV": 0.36}, "etchant_with_its_waters": {"molecules": "4 H₂O", "highest_filled_eV": -11.552}}, "mechanism": "associative: the centre takes a new group, and the bond breaks afterwards", "lowest_path_found": [{"point": "the reactants' complex", "molecules": "GaSiH₇O₇ + 4 H₂O", "free_energy_at_25_C_kJ_per_mol": {"ωB97M-V": -14.7, "PBE0-D3(BJ)": -22.8, "r²SCAN-D4": -25.8, "LC-ωPBE-D3(BJ)": -14.5, "ωB97M-V in C-PCM": -16.3}, "energy_without_thermal_terms_by_ωB97M-V_kJ_per_mol": -78.8, "centre": "Si6", "centre's_charge": 1.93, "centre's_neighbours": [{"atoms": "Si6–O5", "group": "O(Ga), which leaves", "length_ang": 1.611, "bond_order": 0.8, "charge": -1.02, "hydrogen_bonds_accepted": 0}, {"atoms": "Si6–O7", "group": "OH", "length_ang": 1.641, "bond_order": 0.74, "charge": -0.95, "hydrogen_bonds_accepted": 0, "angle_from_the_leaving_atom": 112}, {"atoms": "Si6–O8", "group": "OH", "length_ang": 1.649, "bond_order": 0.72, "charge": -0.92, "hydrogen_bonds_accepted": 0, "angle_from_the_leaving_atom": 111}, {"atoms": "Si6–O9", "group": "OH", "length_ang": 1.64, "bond_order": 0.74, "charge": -0.94, "hydrogen_bonds_accepted": 0, "angle_from_the_leaving_atom": 112}]}, {"point": "saddle 1", "what": "Between the two ends of its descents, Si6–O11 forms.", "unstable_mode_per_cm": "134i", "that_mode_mostly_changes": ["Si6–O11"], "free_energy_at_25_C_kJ_per_mol": {"ωB97M-V": 48.8, "PBE0-D3(BJ)": 47.8, "r²SCAN-D4": 40.7, "LC-ωPBE-D3(BJ)": 52.4, "ωB97M-V in C-PCM": 46.3}, "energy_without_thermal_terms_by_ωB97M-V_kJ_per_mol": -14.9, "centre": "Si6", "centre's_charge": 1.9, "centre's_neighbours": [{"atoms": "Si6–O5", "group": "OH(Ga), which leaves", "length_ang": 1.751, "bond_order": 0.54, "charge": -0.84, "hydrogen_bonds_accepted": 0}, {"atoms": "Si6–O7", "group": "OH", "length_ang": 1.633, "bond_order": 0.77, "charge": -0.94, "hydrogen_bonds_accepted": 0, "angle_from_the_leaving_atom": 99}, {"atoms": "Si6–O8", "group": "OH", "length_ang": 1.651, "bond_order": 0.73, "charge": -0.91, "hydrogen_bonds_accepted": 0, "angle_from_the_leaving_atom": 98}, {"atoms": "Si6–O9", "group": "OH", "length_ang": 1.635, "bond_order": 0.77, "charge": -0.94, "hydrogen_bonds_accepted": 0, "angle_from_the_leaving_atom": 100}, {"atoms": "Si6–O11", "group": "OH₂", "length_ang": 2.254, "bond_order": 0.21, "charge": -0.71, "hydrogen_bonds_accepted": 0, "angle_from_the_leaving_atom": 177}]}, {"point": "intermediate 1", "what": "an adduct", "molecules": "GaSiH₉O₈ + 3 H₂O", "free_energy_at_25_C_kJ_per_mol": {"ωB97M-V": 46.6, "PBE0-D3(BJ)": 45.7, "r²SCAN-D4": 38.8, "LC-ωPBE-D3(BJ)": 49.3, "ωB97M-V in C-PCM": 44.3}, "energy_without_thermal_terms_by_ωB97M-V_kJ_per_mol": -18.0, "centre": "Si6", "centre's_charge": 1.89, "centre's_neighbours": [{"atoms": "Si6–O5", "group": "OH(Ga), which leaves", "length_ang": 1.775, "bond_order": 0.52, "charge": -0.84, "hydrogen_bonds_accepted": 0}, {"atoms": "Si6–O7", "group": "OH", "length_ang": 1.64, "bond_order": 0.76, "charge": -0.94, "hydrogen_bonds_accepted": 0, "angle_from_the_leaving_atom": 97}, {"atoms": "Si6–O8", "group": "OH", "length_ang": 1.658, "bond_order": 0.72, "charge": -0.92, "hydrogen_bonds_accepted": 0, "angle_from_the_leaving_atom": 96}, {"atoms": "Si6–O9", "group": "OH", "length_ang": 1.641, "bond_order": 0.76, "charge": -0.94, "hydrogen_bonds_accepted": 0, "angle_from_the_leaving_atom": 98}, {"atoms": "Si6–O11", "group": "OH₂", "length_ang": 2.076, "bond_order": 0.28, "charge": -0.68, "hydrogen_bonds_accepted": 0, "angle_from_the_leaving_atom": 177}]}, {"point": "saddle 2", "what": "Between the two ends of its descents, H23 moves from O9 to O11.", "unstable_mode_per_cm": "328i", "that_mode_mostly_changes": ["O11–H23", "O9–H23"], "free_energy_at_25_C_kJ_per_mol": {"ωB97M-V": 62.8, "PBE0-D3(BJ)": 58.3, "r²SCAN-D4": 48.5, "LC-ωPBE-D3(BJ)": 60.7, "ωB97M-V in C-PCM": 62.0}, "energy_without_thermal_terms_by_ωB97M-V_kJ_per_mol": 5.6, "centre": "Si6", "centre's_charge": 1.88, "centre's_neighbours": [{"atoms": "Si6–O5", "group": "OH(Ga), which leaves", "length_ang": 1.847, "bond_order": 0.45, "charge": -0.83, "hydrogen_bonds_accepted": 0}, {"atoms": "Si6–O7", "group": "OH", "length_ang": 1.747, "bond_order": 0.59, "charge": -0.92, "hydrogen_bonds_accepted": 1, "angle_from_the_leaving_atom": 176}, {"atoms": "Si6–O8", "group": "OH", "length_ang": 1.653, "bond_order": 0.75, "charge": -0.94, "hydrogen_bonds_accepted": 0, "angle_from_the_leaving_atom": 91}, {"atoms": "Si6–O9", "group": "OH₂", "length_ang": 1.74, "bond_order": 0.55, "charge": -0.76, "hydrogen_bonds_accepted": 0, "angle_from_the_leaving_atom": 87}, {"atoms": "Si6–O12", "group": "OH", "length_ang": 1.674, "bond_order": 0.7, "charge": -0.92, "hydrogen_bonds_accepted": 0, "angle_from_the_leaving_atom": 86}], "other_changing_bonds": [{"atoms": "O9–H23", "length_ang": 1.144, "bond_order": 0.48}, {"atoms": "O11–H23", "length_ang": 1.281, "bond_order": 0.35}]}, {"point": "intermediate 2", "what": "an adduct", "molecules": "GaSiH₉O₈ + 3 H₂O", "free_energy_at_25_C_kJ_per_mol": {"ωB97M-V": 38.3, "PBE0-D3(BJ)": 38.9, "r²SCAN-D4": 30.4, "LC-ωPBE-D3(BJ)": 39.9, "ωB97M-V in C-PCM": 36.3}, "energy_without_thermal_terms_by_ωB97M-V_kJ_per_mol": -30.8, "centre": "Si6", "centre's_charge": 1.88, "centre's_neighbours": [{"atoms": "Si6–O5", "group": "OH(Ga), which leaves", "length_ang": 1.87, "bond_order": 0.41, "charge": -0.84, "hydrogen_bonds_accepted": 0}, {"atoms": "Si6–O7", "group": "OH", "length_ang": 1.677, "bond_order": 0.7, "charge": -0.92, "hydrogen_bonds_accepted": 0, "angle_from_the_leaving_atom": 90}, {"atoms": "Si6–O8", "group": "OH", "length_ang": 1.688, "bond_order": 0.65, "charge": -0.87, "hydrogen_bonds_accepted": 0, "angle_from_the_leaving_atom": 82}, {"atoms": "Si6–O9", "group": "OH", "length_ang": 1.727, "bond_order": 0.62, "charge": -0.96, "hydrogen_bonds_accepted": 0, "angle_from_the_leaving_atom": 177}, {"atoms": "Si6–O10", "group": "OH", "length_ang": 1.69, "bond_order": 0.66, "charge": -0.89, "hydrogen_bonds_accepted": 1, "angle_from_the_leaving_atom": 87}]}, {"point": "saddle 3", "what": "Between the two ends of its descents, Si6–O5 breaks.", "unstable_mode_per_cm": "146i", "that_mode_mostly_changes": ["O5–Si6"], "free_energy_at_25_C_kJ_per_mol": {"ωB97M-V": 47.7, "PBE0-D3(BJ)": 45.3, "r²SCAN-D4": 39.9, "LC-ωPBE-D3(BJ)": 49.4, "ωB97M-V in C-PCM": 45.3}, "energy_without_thermal_terms_by_ωB97M-V_kJ_per_mol": -11.6, "centre": "Si6", "centre's_charge": 1.9, "centre's_neighbours": [{"atoms": "Si6–O5", "group": "OH(Ga), which leaves", "length_ang": 2.28, "bond_order": 0.21, "charge": -0.85, "hydrogen_bonds_accepted": 0}, {"atoms": "Si6–O7", "group": "OH", "length_ang": 1.658, "bond_order": 0.71, "charge": -0.92, "hydrogen_bonds_accepted": 0, "angle_from_the_leaving_atom": 78}, {"atoms": "Si6–O8", "group": "OH", "length_ang": 1.634, "bond_order": 0.78, "charge": -0.93, "hydrogen_bonds_accepted": 0, "angle_from_the_leaving_atom": 84}, {"atoms": "Si6–O9", "group": "OH", "length_ang": 1.689, "bond_order": 0.67, "charge": -0.94, "hydrogen_bonds_accepted": 0, "angle_from_the_leaving_atom": 175}, {"atoms": "Si6–O10", "group": "OH", "length_ang": 1.676, "bond_order": 0.67, "charge": -0.88, "hydrogen_bonds_accepted": 1, "angle_from_the_leaving_atom": 80}]}, {"point": "the products' complex", "molecules": "GaH₅O₄ + SiH₄O₄ + 3 H₂O", "free_energy_at_25_C_kJ_per_mol": {"ωB97M-V": 5.2, "PBE0-D3(BJ)": -4.7, "r²SCAN-D4": -8.4, "LC-ωPBE-D3(BJ)": 5.5, "ωB97M-V in C-PCM": 6.1}, "energy_without_thermal_terms_by_ωB97M-V_kJ_per_mol": -56.0, "centre": "Si6", "centre's_charge": 1.94, "centre's_neighbours": [{"atoms": "Si6–O5", "group": "OH(Ga), which leaves", "length_ang": 5.029, "bond_order": 0, "charge": -0.89, "hydrogen_bonds_accepted": 1}, {"atoms": "Si6–O7", "group": "OH", "length_ang": 1.636, "bond_order": 0.75, "charge": -0.92, "hydrogen_bonds_accepted": 0}, {"atoms": "Si6–O8", "group": "OH", "length_ang": 1.631, "bond_order": 0.76, "charge": -0.93, "hydrogen_bonds_accepted": 0}, {"atoms": "Si6–O9", "group": "OH", "length_ang": 1.629, "bond_order": 0.77, "charge": -0.95, "hydrogen_bonds_accepted": 0}, {"atoms": "Si6–O10", "group": "OH", "length_ang": 1.65, "bond_order": 0.71, "charge": -0.91, "hydrogen_bonds_accepted": 1}]}], "barrier": {"at_25_C_kJ_per_mol": {"ωB97M-V": 77.5, "PBE0-D3(BJ)": 81.1, "r²SCAN-D4": 74.3, "LC-ωPBE-D3(BJ)": 75.2, "ωB97M-V in C-PCM": 78.4}, "range_over_the_methods_kJ_per_mol": 6.8, "that_range_as_percent_of_ωB97M-V's_barrier": 9, "by_ωB97M-V_it_runs": "from the reactants' complex to saddle 2", "its_parts_by_ωB97M-V_kJ_per_mol": {"energy_in_a_vacuum": 64.5, "the_continuum": 20.0, "zero_point_energy": -8.0, "thermal_enthalpy": -1.5, "minus_T_times_entropy": 2.6}, "the_same_rise_by_the_structures'_B3LYP-D4_kJ_per_mol": 97.5}, "rates": [{"celsius": 25, "barrier_by_ωB97M-V_kJ_per_mol": 77.5, "log10_of_the_rate_per_second_in_pure_water": {"ωB97M-V": -0.8, "PBE0-D3(BJ)": -1.4, "r²SCAN-D4": -0.2, "LC-ωPBE-D3(BJ)": -0.4, "ωB97M-V in C-PCM": -0.9}}, {"celsius": 80, "barrier_by_ωB97M-V_kJ_per_mol": 77.9, "log10_of_the_rate_per_second_in_pure_water": {"ωB97M-V": 1.3, "PBE0-D3(BJ)": 0.8, "r²SCAN-D4": 1.8, "LC-ωPBE-D3(BJ)": 1.7, "ωB97M-V in C-PCM": 1.2}}, {"celsius": 160, "barrier_by_ωB97M-V_kJ_per_mol": 89.6, "log10_of_the_rate_per_second_in_pure_water": {"ωB97M-V": 2.1, "PBE0-D3(BJ)": 2.7, "r²SCAN-D4": 3.9, "LC-ωPBE-D3(BJ)": 2.4, "ωB97M-V in C-PCM": 2.2}}], "another_path": {"mechanism": "associative: the centre takes a new group, and the bond breaks afterwards", "points": ["the reactants' complex", "saddle 1", "intermediate 1", {"point": "saddle 4", "what": "Between the two ends of its descents, Si6–O5 breaks, H23 moves from O9 to O11 and H24 moves from O11 to O4.", "unstable_mode_per_cm": "579i", "that_mode_mostly_changes": ["O9–H23", "O11–H23"], "free_energy_at_25_C_kJ_per_mol": {"ωB97M-V": 63.2, "PBE0-D3(BJ)": 55.6, "r²SCAN-D4": 46.0, "LC-ωPBE-D3(BJ)": 59.3, "ωB97M-V in C-PCM": 63.7}, "energy_without_thermal_terms_by_ωB97M-V_kJ_per_mol": 11.3, "centre": "Si6", "centre's_charge": 1.89, "centre's_neighbours": [{"atoms": "Si6–O5", "group": "OH(Ga), which leaves", "length_ang": 1.93, "bond_order": 0.39, "charge": -0.82, "hydrogen_bonds_accepted": 0}, {"atoms": "Si6–O7", "group": "OH", "length_ang": 1.672, "bond_order": 0.72, "charge": -0.92, "hydrogen_bonds_accepted": 0, "angle_from_the_leaving_atom": 88}, {"atoms": "Si6–O8", "group": "OH", "length_ang": 1.645, "bond_order": 0.76, "charge": -0.93, "hydrogen_bonds_accepted": 0, "angle_from_the_leaving_atom": 90}, {"atoms": "Si6–O9", "group": "OH", "length_ang": 1.715, "bond_order": 0.59, "charge": -0.79, "hydrogen_bonds_accepted": 1, "angle_from_the_leaving_atom": 85}, {"atoms": "Si6–O12", "group": "OH", "length_ang": 1.726, "bond_order": 0.59, "charge": -0.9, "hydrogen_bonds_accepted": 1, "angle_from_the_leaving_atom": 178}], "other_changing_bonds": [{"atoms": "O4–H24", "length_ang": 1.511, "bond_order": 0.19}, {"atoms": "O9–H23", "length_ang": 1.209, "bond_order": 0.41}, {"atoms": "O11–H23", "length_ang": 1.203, "bond_order": 0.42}, {"atoms": "O11–H24", "length_ang": 1.034, "bond_order": 0.64}], "other_imaginary_modes_counted_as_real_per_cm": ["5i"]}, "the products' complex"], "barrier_at_25_C_kJ_per_mol": {"ωB97M-V": 77.9, "PBE0-D3(BJ)": 78.4, "r²SCAN-D4": 71.8, "LC-ωPBE-D3(BJ)": 73.8, "ωB97M-V in C-PCM": 80.0}}, "net_reaction": {"about": "That bond's reaction with the neutral reagent, between separate molecules in the continuum with no explicit water, each at 1 mol/L but for water, which is pure. Against eight measured equilibria, ωB97M-V's net reactions are 28 kJ/mol (109%) too favourable for the four in which HF replaces a borate's OH, and 6 (47%) off on average for the rest.", "smiles": "O + O[Si](O)(O)[O][Ga]([OH])([OH])<-[OH2] >> O[Si](O)(O)O + [OH][Ga]([OH])([OH])<-[OH2]", "free_energy_at_25_C_kJ_per_mol": {"ωB97M-V": 10.3, "PBE0-D3(BJ)": 12.4, "r²SCAN-D4": 11.9, "LC-ωPBE-D3(BJ)": 12.1, "CCSD(T)": 10.4, "ωB97M-V in C-PCM": 16.5}, "energy_without_thermal_terms_by_ωB97M-V_kJ_per_mol": 36.3}, "other_saddles_or_held_points": {"about": "These are the structures' own B3LYP-D4 energies, with no thermal terms, above the reactants' complex. None is on the paths above.", "list": [{"between": ["the reactants' complex", "intermediate 2"], "is_a_saddle": true, "energy_kJ_per_mol": 106.9, "changing_bonds_ang": ["Si–O 1.87", "O–H 1.29", "O–H 1.15"]}]}, "starts_in_the_search": 9991, "series": ["Si(OH)₃ bound to a metal through O, in which what changes is the group that leaves", "Si(OH)₃–OGa(OH)₂(H₂O) with each etchant"], "structures_ang": {"the separate cluster": ["O 2.175 2.097 0.348", "Si 1.292 0.785 0.771", "O 1.664 0.654 2.360", "O 1.770 -0.565 -0.073", "O -0.274 0.920 0.463", "Ga -1.566 0.011 -0.479", "O -2.852 -0.854 0.489", "O -2.176 1.030 -1.864", "O -0.407 -1.412 -1.295", "H 2.099 2.431 -0.558", "H 1.258 -0.062 2.871", "H 2.695 -0.855 -0.067", "H -2.488 -1.242 1.300", "H -3.017 0.698 -2.213", "H 0.519 -1.312 -0.933", "H -0.692 -2.325 -1.120"], "the reactants' complex": ["O 1.405 -0.095 -2.614", "Ga 0.905 0.583 -0.978", "O 1.570 2.203 -0.403", "O -1.037 0.786 -1.051", "O 1.269 -0.697 0.274", "Si 0.643 -1.267 1.646", "O 0.782 -0.196 2.881", "O 1.415 -2.642 2.131", "O -0.928 -1.700 1.466", "O -1.838 -1.724 -1.123", "O 0.551 2.403 2.061", "O -1.946 1.962 1.088", "O 0.048 -2.425 -2.892", "H 1.267 0.530 -3.342", "H 1.370 2.932 -1.010", "H -1.479 -0.113 -1.112", "H -1.430 1.259 -0.242", "H 0.706 0.763 2.651", "H 2.335 -2.559 2.420", "H -1.282 -1.783 0.549", "H -2.718 -2.029 -1.389", "H -1.189 -2.088 -1.789", "H 0.870 3.149 2.590", "H 1.006 2.456 1.174", "H -2.420 2.788 0.906", "H -1.106 2.231 1.540", "H 0.639 -3.130 -2.585", "H 0.591 -1.593 -2.847"], "saddle 1": ["O 0.456 1.390 -2.168", "Ga -0.420 -0.184 -1.775", "O -2.263 -0.139 -1.929", "O 0.440 -1.636 -2.514", "O -0.307 -0.331 0.161", "Si -1.295 0.374 1.423", "O -2.709 0.479 0.614", "O -1.144 -0.827 2.546", "O -0.465 1.751 1.718", "O 1.712 2.120 0.145", "O -2.522 1.218 3.115", "O 2.217 -0.635 0.727", "O 2.924 -1.912 -1.519", "H 1.064 1.296 -2.917", "H -2.565 0.511 -2.582", "H -0.094 -2.443 -2.468", "H 0.656 -0.503 0.433", "H -2.672 0.259 -0.360", "H -0.788 -1.662 2.208", "H 0.324 1.927 1.137", "H 1.309 1.917 -0.738", "H 2.135 1.275 0.398", "H -2.874 2.097 2.897", "H -3.305 0.678 3.310", "H 2.575 -1.167 -0.037", "H 2.454 -1.115 1.535", "H 2.015 -1.886 -1.926", "H 3.142 -2.852 -1.433"], "intermediate 1": ["O 0.381 1.429 -2.138", "Ga -0.453 -0.170 -1.755", "O -2.290 -0.073 -1.968", "O 0.427 -1.608 -2.501", "O -0.314 -0.260 0.177", "Si -1.314 0.452 1.459", "O -2.698 0.579 0.590", "O -1.160 -0.815 2.517", "O -0.419 1.800 1.731", "O 1.732 2.168 0.104", "O -2.433 1.224 3.029", "O 2.241 -0.558 0.724", "O 2.920 -1.862 -1.520", "H 0.849 1.419 -2.986", "H -2.676 -0.927 -2.215", "H -0.087 -2.427 -2.436", "H 0.645 -0.421 0.444", "H -2.662 0.309 -0.368", "H -0.761 -1.611 2.136", "H 0.350 1.963 1.124", "H 1.305 1.958 -0.766", "H 2.150 1.322 0.361", "H -2.716 2.142 2.881", "H -3.246 0.728 3.221", "H 2.587 -1.101 -0.037", "H 2.501 -1.020 1.536", "H 2.008 -1.838 -1.919", "H 3.134 -2.802 -1.424"], "saddle 2": ["O 0.894 2.228 1.576", "Ga 2.049 0.951 0.875", "O 2.893 1.426 -0.705", "O 3.105 0.265 2.212", "O 0.904 -0.437 0.204", "Si -0.069 -0.678 -1.347", "O -1.073 -0.937 -2.753", "O 1.054 0.167 -2.218", "O -1.337 0.221 -0.566", "O -3.544 -0.102 -2.035", "O -1.363 0.925 1.754", "O -0.031 -2.311 -0.980", "O -0.229 -1.511 2.457", "H 1.247 2.648 2.375", "H 2.913 2.385 -0.843", "H -1.100 0.097 2.218", "H 3.827 -0.275 1.857", "H -0.795 -0.412 -3.516", "H 1.790 0.626 -1.739", "H -2.232 0.240 -1.003", "H -3.841 0.669 -2.543", "H 0.546 -0.956 0.963", "H -1.369 0.555 0.527", "H -0.535 1.504 1.790", "H -0.746 -2.331 2.412", "H -0.511 -2.844 -1.631", "H -2.806 -0.495 -2.564", "H 0.358 -1.618 3.222"], "intermediate 2": ["O -0.097 -3.404 0.050", "Ga -0.574 -1.668 -0.246", "O -1.681 -1.497 -1.722", "O -1.852 -1.001 1.077", "O 0.786 -0.379 -0.401", "Si 1.750 0.154 1.111", "O 3.174 0.004 0.240", "O 1.044 -1.231 1.769", "O 2.554 0.658 2.553", "O 0.867 1.593 1.040", "O -1.843 1.505 0.703", "O -2.187 1.105 -2.004", "O 0.494 1.402 -2.368", "H 0.563 -3.437 0.758", "H -1.286 -1.869 -2.525", "H -1.578 -1.192 1.991", "H -1.923 0.034 0.997", "H 3.059 -0.365 -0.647", "H 1.189 -1.355 2.717", "H 3.332 0.132 2.784", "H 0.689 0.289 -1.138", "H 1.135 2.229 1.721", "H -0.865 1.634 0.786", "H -2.025 1.514 -0.267", "H -2.097 0.109 -1.976", "H -2.941 1.305 -2.578", "H -0.492 1.459 -2.351", "H 0.804 2.272 -2.071"], "saddle 3": ["O 1.057 -2.329 1.544", "Ga 0.859 -1.163 0.136", "O 2.252 -0.935 -1.052", "O -0.679 -1.724 -0.892", "O 0.611 0.570 0.731", "Si 1.038 2.591 -0.233", "O 1.241 2.936 1.375", "O 2.167 1.761 -1.076", "O 1.338 4.149 -0.812", "O -0.547 2.366 -0.729", "O -2.639 -2.556 0.606", "O -1.258 -2.429 2.926", "O -1.405 0.323 -2.306", "H 1.325 -3.215 1.254", "H 2.108 -1.374 -1.903", "H -1.468 -2.037 -0.333", "H -1.003 -0.966 -1.488", "H 1.474 3.863 1.533", "H 2.209 0.770 -1.088", "H 1.503 4.223 -1.763", "H -0.014 0.667 1.463", "H -0.934 3.171 -1.108", "H -2.231 -2.529 1.513", "H -3.370 -1.919 0.633", "H -0.366 -2.441 2.485", "H -1.283 -3.222 3.483", "H -0.915 0.371 -3.142", "H -1.069 1.078 -1.760"], "the products' complex": ["O -1.969 0.505 -2.480", "Ga -0.576 -0.380 -1.658", "O -1.073 -1.438 -0.221", "O 0.345 1.140 -0.857", "O 0.694 -1.277 -2.648", "Si 1.270 -0.312 2.253", "O 2.265 -0.600 3.520", "O 0.449 1.018 2.717", "O 0.345 -1.628 1.993", "O 2.073 0.069 0.863", "O 2.686 -1.822 -0.882", "O -1.205 2.309 0.881", "O -3.418 1.492 -0.390", "H -2.479 -0.070 -3.070", "H -1.416 -2.299 -0.503", "H -0.248 1.697 -0.256", "H 1.095 0.840 -0.268", "H 2.779 -1.420 3.531", "H -0.182 1.448 2.095", "H -0.200 -1.612 1.149", "H 0.959 -0.791 -3.445", "H 2.022 -1.642 -1.600", "H 2.375 -0.676 0.259", "H 3.554 -1.714 -1.299", "H -1.219 3.276 0.948", "H -2.092 2.038 0.512", "H -2.972 1.102 -1.187", "H -3.862 0.747 0.042"], "saddle 4": ["O 3.179 0.569 0.362", "Ga 2.257 -0.195 1.772", "O 3.117 -1.347 2.911", "O 1.351 1.084 2.777", "O 0.853 -1.133 0.849", "Si -0.018 -0.946 -0.863", "O -0.151 -2.612 -0.897", "O 1.278 -0.102 -1.426", "O -1.220 -0.094 0.016", "O -1.601 1.600 -3.360", "O -1.119 0.936 2.193", "O -0.843 -0.780 -2.371", "O -3.202 1.167 -1.192", "H 4.036 0.143 0.208", "H 3.546 -2.071 2.432", "H -1.542 0.362 2.853", "H 1.710 1.978 2.667", "H 0.280 -3.091 -0.176", "H 2.028 0.133 -0.825", "H -1.978 0.341 -0.483", "H -1.980 1.470 -4.243", "H 0.306 -1.617 1.488", "H -1.149 0.390 1.122", "H -0.128 1.032 2.470", "H -3.406 1.973 -0.693", "H -1.599 -1.372 -2.481", "H -1.251 0.708 -3.089", "H -2.757 1.473 -2.022"]}, "run_times": ["search by a learned potential (OrbMol-v2) plus a model of solvation (28 atoms): 726 s on 32 vCPUs (AMD EPYC).", "convergence of saddles, with the descents to their ends, by B3LYP-D4 in C-PCM water, in PySCF, 7 runs (28 atoms): 522 to 989 s each on 16 vCPUs (AMD EPYC, Intel Xeon).", "relaxation of the lowest candidates by B3LYP-D4 in C-PCM water, in PySCF, 5 runs (28 atoms): 44 to 671 s each on 16 vCPUs (AMD EPYC, Intel Xeon).", "search by a learned potential (OrbMol-v2) plus a model of solvation, 5 runs (12 to 28 atoms): 147 to 1,275 s each on 16 vCPUs (AMD EPYC).", "vibrations by B3LYP-D4 in C-PCM water, in PySCF, 8 runs (28 atoms): 557 to 902 s each on 32 vCPUs (AMD EPYC).", "def2-TZVPD single points in PySCF, in four functionals in SMD water, and in ωB97M-V also in C-PCM and a vacuum, 9 runs (28 atoms): 660 to 964 s each on 8 vCPUs (AMD EPYC, Intel Xeon).", "relaxation of the lowest candidates by B3LYP-D4 in C-PCM water, in PySCF (16 atoms): 218 s on 8 vCPUs (AMD EPYC).", "vibrations by B3LYP-D4 in C-PCM water, in PySCF (16 atoms): 233 s on 16 vCPUs (AMD EPYC).", "relaxation of the lowest candidates by B3LYP-D4 in C-PCM water, in PySCF, 4 runs (3 to 12 atoms): 17 to 134 s each on 4 vCPUs (AMD EPYC).", "vibrations by B3LYP-D4 in C-PCM water, in PySCF, 4 runs (3 to 12 atoms): 7 to 235 s each on 4 vCPUs (AMD EPYC, Intel Xeon).", "search by a learned potential (OrbMol-v2) plus a model of solvation, 3 runs (3 to 10 atoms): 10 to 220 s each on 4 vCPUs (AMD EPYC).", "def2-TZVPD single points in PySCF, in four functionals in SMD water, and in ωB97M-V also in C-PCM and a vacuum, 5 runs (3 to 16 atoms): 18 to 348 s each on 4 vCPUs (AMD EPYC, Intel Xeon)."]}